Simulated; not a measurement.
{"formula": "ScNi5P", "space_group": "P4/mmm", "property": "band gap", "method": {"name": "HSE06, without phonons or spin–orbit coupling", "program": "dft", "known_error": "In our tests HSE06 closed several narrow gaps, of up to 0.3 eV, and an optical one of 0.75 eV. A zero can also be false where the real crystal has a lower symmetry."}, "values": {"band_gap_eV": 0.0}, "structure": {"cell": {"a": 3.637, "c": 6.374}, "sites": [["Sc", "1a", 0, 0, 0], ["Ni", "1c", 0.5, 0.5, 0], ["Ni", "4i", 0, 0.5, 0.2978], ["P", "1d", 0.5, 0.5, 0.5]], "relaxed_in": "r²SCAN", "starting_structure": "a calculated one from the Alexandria database"}, "ground_state": {"method": "r²SCAN", "program": "dft", "energy_above_hull_meV_per_atom": 65, "band_gap_eV": 0.0, "magnetic_order": "none"}, "run_times": {"this_property": ["HSE06 single point with band energies (7 atoms, 216 k-points, bands at 4 k-points): 14 s on 16 vCPUs (AMD EPYC)."]}}